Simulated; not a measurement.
{"formula": "SrBi5O9", "space_group": "P1", "property": "piezoelectric response", "method": {"name": "r²SCAN+rVV10, from the Berry phases and stresses of strained cells, the Born charges and the vibrations at Γ, at 0 K, with those charges from Berry phases, and with the electronic permittivity in HSE06, in its magnetic order", "program": "dft", "known_error": "In our tests of r²SCAN on three crystals like wurtzite, d₃₃ was 2 to 20% from the measured one, and a soft crystal's coefficients, or those whose electrons' and atoms' parts largely cancel, can be much further off; none of those tests was on a magnet."}, "notes": ["The coefficients are the independent ones of one domain, in Voigt's notation, with x along a and y in the plane of a and b. e is for a held strain, and d for a free crystal. Both change sign in the inverted crystal.", "The values leave out spin–orbit coupling.", "The remaining notes are on the crystal's structure and ground state.", "Where the moments lie on non-metals, the gap in r²SCAN+rVV10 can be far narrower than a hybrid functional's.", "r²SCAN+rVV10 can choose the wrong magnetic order, or give one to a crystal that really has none."], "caution": "Some of these results are doubtful; see the notes after them.", "structure": {"cell": {"a": 4.06, "b": 6.722, "c": 9.657, "alpha": 81.25, "beta": 77.74, "gamma": 89.13}, "sites": [["Sr", "1a", 0, 0, 0], ["Bi", "1a", 0.1295, 0.4011, 0.653], ["Bi", "1a", 0.3332, 0.1252, 0.33], ["Bi", "1a", 0.5155, 0.4981, 0.9953], ["Bi", "1a", 0.6625, 0.9061, 0.6658], ["Bi", "1a", 0.8094, 0.5855, 0.314], ["O", "1a", -0.0066, 0.3629, 0.8713], ["O", "1a", 0.1844, 0.0665, 0.6827], ["O", "1a", 0.3303, 0.4829, 0.2716], ["O", "1a", 0.4497, 0.1697, 0.1063], ["O", "1a", 0.567, 0.8559, 0.8843], ["O", "1a", 0.5863, 0.5739, 0.6597], ["O", "1a", 0.7641, 0.2659, 0.41], ["O", "1a", 0.8367, 0.9106, 0.2909], ["O", "1a", 0.9124, 0.613, 0.09]], "relaxed_in": "r²SCAN+rVV10", "starting_structure": "a calculated one from the Alexandria database"}, "values": {"largest_longitudinal_e_C_per_m2": 2.56, "largest_longitudinal_d_pC_per_N": null, "largest_shear_d_pC_per_N": null, "size_of_hydrostatic_d_pC_per_N": 25.7, "largest_longitudinal_g_mV_m_per_N": 81.7, "largest_thickness_coupling_k2_percent": 12.8, "largest_shear_thickness_coupling_k2_percent": null, "largest_clamped_film_e31f_C_per_m2": null, "largest_harvesting_figure_GPa": null, "e_C_per_m2": {"e11": 2.36, "e12": -0.15, "e13": 0.33, "e14": -0.69, "e15": 0.21, "e16": -0.21, "e21": -0.42, "e22": 0.55, "e23": -0.06, "e24": 0.54, "e25": -0.02, "e26": 0.08, "e31": 0.77, "e32": 1.34, "e33": 0.94, "e34": 0.01, "e35": 0.02, "e36": -0.09}, "d_pC_per_N": null}, "ground_state": {"method": "r²SCAN+rVV10", "program": "dft", "energy_above_hull_meV_per_atom": 95, "magnetic_order": "antiferromagnetic", "kind_of_order_is_decided_in_this_method": false}, "notes_on_the_results": {"notes": ["Perturbation theory here doesn't take r²SCAN with spin, so the electronic permittivity, on which k² and g rest in part, is HSE06's. In our tests HSE06's electronic permittivity was 5% below the measured one in MnO, and 7 to 25% below PBEsol+U's in four oxides. A soft polar vibration may need a finer k-mesh than this calculation has, so the values are less certain than usual.", "Elastic constants, with the atoms free and no field: C₁₁ = 101, C₁₂ = 68.9, C₁₃ = 24.9, C₂₂ = 122, C₂₃ = 30.5, C₃₃ = 71.0, C₄₄ = 22.3, C₅₅ = 22.1 and C₆₆ = 20.0 GPa, among others.", "The longitudinal e is largest in size along (x, y, z) = (0.96, −0.16, 0.22), at +2.56 C/m². Of that, +0.11 comes from the electrons with the atoms held, and +2.45 from the atoms' shifts.", "A plate's most nearly longitudinal thickness vibration has a coupling k² of up to 12.8%, with the plate's normal along (x, y, z) = (0.73, −0.23, 0.64). Along it, the stiffness against stretching is 79 GPa. A shear thickness vibration's k² is too unsure to count as a result, since a small error in the forces would change it by more than a quarter.", "A clamped film's transverse coefficient e₃₁,f is too unsure to count as a result, since a small error in the forces would change it by more than a quarter.", "The strain coefficients d are too unsure to count one by one, since together they would change by more than a quarter with C₁₁, C₂₂, … C₆₆ each 1 GPa stiffer and the vibrations stiffer by their likely error. Most of that change comes from the vibrations, the lowest of which is at 37 cm⁻¹. So stiffened, the largest longitudinal d would be 26.7 pC/N and the largest shear coefficient would be 45.3 pC/N. A plate's largest voltage coefficient g is less sensitive, and is 81.7 mV m/N in size, with the field along (x, y, z) = (0.00, 0.88, 0.48). The hydrostatic coefficient, which is the polarisation that an equal pressure on all sides gives, is less sensitive, and is 25.7 pC/N in size.", "Those oversensitive figures came out as follows: the shear k² 17.0%, e₃₁,f 2.22 C/m², e₃₁,f²/ε 7.4 GPa, the largest longitudinal d 41.0 pC/N and the largest shear coefficient 71.0 pC/N.", "A comparison in PBEsol, without dispersion forces, on the crystal relaxed again, gave no result. One of its runs stopped before its end. That relaxation, and any run in PBEsol with phonons or Berry phases, count in this record's times, but not in its values.", "The remaining notes are on the crystal's structure and ground state.", "Learned potentials relaxed some other structures of this formula and put them higher, and DFT didn't calculate them, so one may still be lower.", "The magnetic order is undecided, since the lowest states are too close to rank with confidence.", "The gap depends on the order: in r²SCAN+rVV10 and on the same k-points, another state, with a net moment of 1.0 μB per formula unit, has a gap that is 0.34 eV narrower.", "The ground state's band edges weren't searched for again with spin–orbit coupling, so its gap with that may be too wide."]}, "run_times": {"this_property": ["r²SCAN+rVV10 finite-difference Γ-point phonons with their ground state (30 atoms, 48 k-points, spin-polarised): 5.4 h on 16 vCPUs (AMD EPYC).", "r²SCAN+rVV10 single point with Berry-phase polarisation, 104 runs (30 atoms, spin-polarised): from 74 s (108 k-points) to 4.0 min (220 k-points) on 16 vCPUs (AMD EPYC), summing to 3.3 h.", "HSE06 single point (30 atoms, 20 k-points, spin-polarised): 2.6 min on 16 vCPUs (AMD EPYC).", "HSE06 DFPT permittivity and Born charges with their ground state (30 atoms, 20 k-points, further k-points of its own for the field's response, spin-polarised): 44 min on 32 vCPUs (AMD EPYC).", "PBEsol single point (30 atoms, 24 k-points, spin-polarised): 22 s on 16 vCPUs (AMD EPYC).", "PBEsol relaxation, 3 runs (30 atoms, spin-polarised): from 34 s (48 k-points, 2 steps) to 85 s (48 k-points, 11 steps) on 16 vCPUs (AMD EPYC), summing to 2.9 min.", "PBEsol single point with band energies, 3 runs (30 atoms, 96 k-points, spin-polarised): from 69 s (bands at 45 k-points) to 2.2 min (bands at 177 k-points) on 16 vCPUs (AMD EPYC), summing to 4.9 min.", "PBEsol DFPT Γ-point phonons, permittivity and Born charges with their ground state, unfinished (30 atoms, 96 k-points, spin-polarised): 15 h on 16 vCPUs (AMD EPYC).", "Together these used 405 vCPU-hours."]}}